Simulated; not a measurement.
{"formula": "Mg3Pd2Ga", "space_group": "P4/mmm", "property": "electric field gradients and quadrupole couplings", "method": {"name": "r²SCAN", "program": "our DFT code", "known_error": "In our tests on 74 crystals, 83 quadrupole couplings of various elements lay typically 10% from the measured ones, and within 25% four times in five, though small ones can be far off."}, "notes": ["The gradients are for atoms at rest. Vzz is the tensor's principal value of largest size. A coupling is the size of eQVzz/h, for the isotope's tabulated quadrupole moment Q (Stone, IAEA, INDC(NDS)-0833, 2021). A site's number counts its element's sites in the structure's order.", "The gradient at Pd is what is left of large parts that cancel. In our repeats of gradients over 0.3 × 10²¹ V/m² that passed our other checks, our DFT code's and VASP's sizes differed by over a quarter at 3 of 36 sites of Pd and 12 of 55 of Pt."], "caution": "Some of these results are doubtful; see the notes after them.", "values": {"sites": {"Mg1": {"Vzz_1e21_V_per_m2": -0.22, "asymmetry": 0.0, "isotope": "25Mg", "quadrupole_coupling_size_MHz": 1.06, "highest_NQR_line_MHz": 0.318}, "Mg2": {"Vzz_1e21_V_per_m2": 0.13, "asymmetry": 0.0, "isotope": "25Mg", "quadrupole_coupling_size_MHz": 0.616, "highest_NQR_line_MHz": 0.185}, "Pd": {"Vzz_1e21_V_per_m2": 0.94, "asymmetry": 0.0, "isotope": "105Pd", "quadrupole_coupling_size_MHz": 15.1, "highest_NQR_line_MHz": 4.52}, "Ga": {"Vzz_1e21_V_per_m2": -0.75, "asymmetry": 0.0, "Vzz_axis": "along c", "isotope": "69Ga", "quadrupole_coupling_size_MHz": 3.08, "highest_NQR_line_MHz": 1.54}}}, "structure": {"cell": {"a": 3.185, "c": 9.782}, "sites": [["Mg", "1a", 0, 0, 0], ["Mg", "2g", 0, 0, 0.3172], ["Pd", "2h", 0.5, 0.5, 0.1626], ["Ga", "1d", 0.5, 0.5, 0.5]], "relaxed_in": "r²SCAN", "starting_structure": "a calculated one from the Alexandria database"}, "ground_state": {"method": "r²SCAN", "program": "our DFT code", "energy_above_hull_meV_per_atom": 59, "magnetic_order": "none"}, "notes_on_the_results": {"notes": ["At Ga, a coarser mesh of k-points changes the gradient by 6%.", "By Löwdin's projections, Ga's p orbital along the axis of Vzz holds 1.10 electrons, and the two across it 0.90 each on average. These counts move charge from anions to cations, so they compare only between sites with like neighbours, and to about 0.03 electron. In our tests such counts followed large changes of a gradient, but not always those of about 10%.", "At Mg1, Mg2 and Pd, a coarser mesh of k-points may change the gradient by up to a quarter, or by 0.04 × 10²¹ V/m² where it is small.", "The remaining notes are on the crystal's structure and ground state.", "The crystal lies 59 meV per atom above another structure of this formula, one built by analogy with a form of Mg₃Ni₂Ga, in space group Fd-3m."]}, "run_times": {"this_property": ["Our DFT code, r²SCAN single point with electric field gradients (6 atoms, 3,888 k-points): 8 s on 16 vCPUs (Intel Xeon).", "Our DFT code, r²SCAN single point with electric field gradients (6 atoms, 1,960 k-points): 23 s on 4 vCPUs (Intel Xeon).", "Our DFT code, r²SCAN single point (6 atoms, 864 k-points): 20 s on 4 vCPUs (Intel Xeon).", "Together these used 5.0 vCPU-minutes."]}}